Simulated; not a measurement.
{"formula": "ZnIn2Te3Se", "space_group": "P1", "property": "surface energy and band edges", "of": {"face": "(0 1 1)", "terminations": ["Te, with In at 0.86 Å, Te at 1.73 Å and In at 2.35 Å beneath it as cut", "Zn, with Se at 0.67 Å beneath it as cut"]}, "method": {"name": "r²SCAN+rVV10 on a slab", "program": "dft"}, "notes": ["The cut breaks 4.9 Zn–Te (2.65 to 2.66 Å) and 2.4 In–Se (2.63 Å) bonds per nm², for the two new faces together.", "The slab's two sides differ, so its energy and stress are their means, and any pair of numbers is in the order of the terminations.", "The slab is bare and stoichiometric. A learned potential (PET-OMat) chose its cut.", "The values leave out spin–orbit coupling.", "The remaining notes are on the crystal's structure and ground state.", "The gap in r²SCAN+rVV10 is typically 20 to 30% too narrow, by our tests.", "With spin–orbit coupling a gap in r²SCAN+rVV10 is usually too narrow, so it needn't be nearer the real one than the gap without."], "caution": "Some of these results are doubtful; see the notes after them.", "values": {"mean_surface_energy_J_per_m2": null, "ionisation_energy_eV": null, "electron_affinity_eV": null}, "structure": {"cell": {"a": 6.047, "b": 6.06, "c": 7.409, "alpha": 65.96, "beta": 65.98, "gamma": 89.43}, "sites": [["Zn", "1a", 0, 0, 0], ["In", "1a", 0.2355, 0.7572, 0.4841], ["In", "1a", 0.4818, 0.5195, 0.9975], ["Te", "1a", 0.393, 0.3567, 0.7263], ["Te", "1a", 0.6425, 0.1416, 0.2621], ["Te", "1a", 0.8585, 0.9348, 0.7283], ["Se", "1a", 0.0877, 0.6283, 0.247]], "relaxed_in": "r²SCAN+rVV10", "starting_structure": "a calculated one from the Open Quantum Materials Database", "slab": {"atoms": 28, "thickness_A": 21.6, "surface_cell": {"a": 6.05, "b": 7.42, "gamma": 113.5}}}, "ground_state": {"method": "r²SCAN+rVV10", "program": "dft", "energy_above_hull_meV_per_atom": 9, "magnetic_order": "none"}, "notes_on_the_results": {"notes": ["As cut, the slab has an electric field inside, from a polar cut or from charge that passes between its sides, and it wasn't relaxed. Another termination of this face needn't have one. Such a field tilts a slab's levels, and makes its energy depend on its thickness. So its figures are unreliable, and none is given as a value."], "on_the_method": {"known_error": "None applies, since it gives no value."}}, "run_times": {"this_property": ["The learned potential PET-OMat, first guess at the structure, which DFT may not use (7 atoms): 9 s on 4 vCPUs (AMD EPYC).", "The learned potential PET-OMat, screening and relaxations of candidate slabs, 6 runs (at most 128 atoms): from 36 s (1 face) to 3.4 min (13 faces) on 16 vCPUs, summing to 7.4 min.", "r²SCAN+rVV10 single point, 31 runs: from 16 s (14 atoms, 32 k-points) to 6.9 min (56 atoms, 45 k-points, cell with vacuum) on 16 vCPUs, summing to 47 min.", "r²SCAN+rVV10 single point, 6 runs (7 atoms): from 10 s to 24 s (both of those: 60 k-points) on 4 vCPUs (Intel Xeon), summing to 98 s.", "r²SCAN+rVV10 relaxation in a fixed cell, 2 runs (6 k-points, cell with vacuum): 2.0 min (42 atoms, 7 steps) and 2.5 min (56 atoms, 8 steps) on 16 vCPUs (Intel Xeon).", "r²SCAN+rVV10 single point with band energies (56 atoms, 8 k-points, bands at 17 k-points, cell with vacuum): 3.3 min on 16 vCPUs (Intel Xeon).", "r²SCAN+rVV10 single point with band energies, 2 runs (7 atoms, bands at 1 k-point): 8 s (36 k-points) and 22 s (100 k-points) on 4 vCPUs (Intel Xeon).", "HSE06 single point with band energies (7 atoms, 100 k-points, bands at 3 k-points): 33 s on 32 vCPUs (AMD EPYC).", "HSE06 single point (42 atoms, 2 k-points, cell with vacuum): 71 s on 16 vCPUs (Intel Xeon).", "Together these used 17 vCPU-hours.", "These runs were for 10 cuts of its faces together."]}}